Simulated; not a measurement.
{"material": "amorphous Al₀.₇Ga₀.₃O₁.₂₉N₀.₁₄ on 4H-SiC", "family": "amorphous insulators on GaN and silicon carbide", "design": {"channel": "4H-SiC", "host": "Al", "guest": "Ga", "share": 0.3, "nitrogen": 0.1}, "what": "one periodic stack of amorphous Al₀.₇Ga₀.₃O₁.₂₉N₀.₁₄ and 4H-SiC(0001), with two interfaces", "formula": "Al35Ga15C120H24N8O75Si120", "method": "Quenched from the melt with the learned potential PET-MAD, and partly relaxed in r²SCAN with the channel's inner planes held. The barriers use this stack's line-up, HSE06 edges for the channel, and dielectric-dependent PBE0 edges for the vibrating glass. The channel is two mirrored halves, whose backs are capped with hydrogen and face each other across a gap.", "check_against_measurements": {"summary": "Barriers for holes were compared with 18 photoemission values from three groups, mostly of simple oxides on GaN. A change of insulator within one group's values was 0.63 eV off, against 1.03 eV for predicting no change, but among the metal oxides alone it was hardly better than predicting no change. Barriers for electrons failed the same check (1.6 eV off, no better than no change), and oxynitrides, the interface's own dipole and the other properties are unchecked.", "properties": {"barrier for holes": {"bar": "missed, with an error in a change of 0.63 eV, where 0.5 was allowed and predicting no change gives 1.03", "least_change_taken_as_resolved": "0.65 eV"}}, "failed": {"barrier for electrons": "an error in a change of 1.63 eV, against a bar of 0.50 and 1.60 for predicting no change"}}, "known_limit": "Against 12 measured cases on GaN and SiC, ten of this method's conduction edges were within about 0.8 eV, as often high as low. MgO's was about 3 eV too low, and that of an oxide of Al and Ti 1.5 eV too high. So a change in the barrier for electrons between insulators was no better than predicting none.", "caveats": ["By our own rule, a cell is partly crystallised if its cations' strongest Bragg peak is over half a perfect crystal's. Glassy ones have 0.15 to 0.4 of it, and some lie between.", "The hybrid's gaps of these glasses can miss those of real films by about 2 eV either way. Silica's is 9.9 eV against a measured 8.9 (Afanas'ev and Stesmans, 2000), and MgO's barriers on GaN are 2.3 eV for holes and 0.1 for electrons, against a measured 1.2 and 2.8 (Supardan and colleagues, 2019)."], "against_photoemission": "This very pair wasn't compared. In the check's Al₂O₃ on 4H-SiC, the insulator's conduction edge over the channel's valence edge is 0.82 eV below one group's measured value, and the barrier for holes is 0.71 eV above one group's measured value. Nitrogen moves the valence edge, and this design may miss by another amount.", "quench_ps": 13.8, "partly_crystallised": false, "strongest_bragg_peak_of_the_cations": 0.318, "barriers_ev": {"electrons": 0.197, "holes": 2.173}, "r2scan_gap_at_one_k_point_ev": 2.635, "largest_force_left_ev_angstrom": 0.143, "structure_from_learned_potential": {"lattice_angstrom": [[9.228, 5.328, 0.0], [-9.228, 5.328, 0.0], [0.0, 0.0, 44.463]], "sites_fractional": [["Si", 0.0005, 0.4963, 0.6185], ["Si", 0.1648, 0.8296, 0.6169], ["Si", 0.004, 0.0014, 0.617], ["Si", 0.1673, 0.3322, 0.6158], ["Si", 0.3341, 0.6668, 0.616], ["Si", 0.3352, 0.1676, 0.6172], ["Si", 0.5029, 0.5081, 0.6173], ["Si", 0.6695, 0.8347, 0.6154], ["Si", 0.5026, 0.001, 0.6169], ["Si", 0.6697, 0.3349, 0.6158], ["Si", 0.8346, 0.671, 0.6169], ["Si", 0.8323, 0.1644, 0.616], ["C", 0.1659, 0.6639, 0.6028], ["C", 0.3343, 0.9994, 0.6035], ["C", 0.1692, 0.1674, 0.6022], ["C", 0.3336, 0.5005, 0.6024], ["C", 0.5011, 0.8336, 0.6023], ["C", 0.5013, 0.3372, 0.6034], ["C", 0.6684, 0.6688, 0.6015], ["C", 0.8364, 0.0009, 0.6022], ["C", 0.6675, 0.1662, 0.6017], ["C", 0.8377, 0.5034, 0.6032], ["C", 0.0024, 0.835, 0.6024], ["C", 0.9992, 0.3316, 0.6028], ["Si", 0.1659, 0.6658, 0.5601], ["Si", 0.3334, 0.9999, 0.5603], ["Si", 0.1671, 0.1666, 0.5598], ["Si", 0.3335, 0.5, 0.5598], ["Si", 0.5, 0.8334, 0.5597], ["Si", 0.4999, 0.3343, 0.5603], ["Si", 0.6669, 0.6668, 0.5596], ["Si", 0.834, 0.0002, 0.5597], ["Si", 0.6666, 0.1663, 0.5596], ["Si", 0.8346, 0.501, 0.5603], ["Si", 0.0004, 0.8337, 0.56], ["Si", 0.9994, 0.3331, 0.5599], ["C", 0.1667, 0.5, 0.5457], ["C", 0.3333, 0.8333, 0.5457], ["C", 0.1667, 1.0, 0.5457], ["C", 0.3333, 0.3333, 0.5457], ["C", 0.5, 0.6667, 0.5457], ["C", 0.5, 0.1667, 0.5457], ["C", 0.6667, 0.5, 0.5457], ["C", 0.8333, 0.8333, 0.5457], ["C", 0.6667, 1.0, 0.5457], ["C", 0.8333, 0.3333, 0.5457], ["C", 0.0, 0.6667, 0.5457], ["C", 0.0, 0.1667, 0.5457], ["Si", 0.1667, 0.5, 0.5031], ["Si", 0.3333, 0.8333, 0.5031], ["Si", 0.1667, 1.0, 0.5031], ["Si", 0.3333, 0.3333, 0.5031], ["Si", 0.5, 0.6667, 0.5031], ["Si", 0.5, 0.1667, 0.5031], ["Si", 0.6667, 0.5, 0.5031], ["Si", 0.8333, 0.8333, 0.5031], ["Si", 0.6667, 1.0, 0.5031], ["Si", 0.8333, 0.3333, 0.5031], ["Si", 0.0, 0.6667, 0.5031], ["Si", 0.0, 0.1667, 0.5031], ["C", 0.1667, 0.6667, 0.4889], ["C", 0.3333, 0.0, 0.4889], ["C", 0.1667, 0.1667, 0.4889], ["C", 0.3333, 0.5, 0.4889], ["C", 0.5, 0.8333, 0.4889], ["C", 0.5, 0.3333, 0.4889], ["C", 0.6667, 0.6667, 0.4889], ["C", 0.8333, 0.0, 0.4889], ["C", 0.6667, 0.1667, 0.4889], ["C", 0.8333, 0.5, 0.4889], ["C", 0.0, 0.8333, 0.4889], ["C", 0.0, 0.3333, 0.4889], ["Si", 0.1667, 0.6667, 0.4464], ["Si", 0.3333, 0.0, 0.4464], ["Si", 0.1667, 0.1667, 0.4464], ["Si", 0.3333, 0.5, 0.4464], ["Si", 0.5, 0.8333, 0.4464], ["Si", 0.5, 0.3333, 0.4464], ["Si", 0.6667, 0.6667, 0.4464], ["Si", 0.8333, 0.0, 0.4464], ["Si", 0.6667, 0.1667, 0.4464], ["Si", 0.8333, 0.5, 0.4464], ["Si", 0.0, 0.8333, 0.4464], ["Si", 0.0, 0.3333, 0.4464], ["C", 1.0, 0.5, 0.4324], ["C", 0.1667, 0.8333, 0.4324], ["C", 0.0, 0.0, 0.4324], ["C", 0.1667, 0.3333, 0.4324], ["C", 0.3333, 0.6667, 0.4324], ["C", 0.3333, 0.1667, 0.4324], ["C", 0.5, 0.5, 0.4324], ["C", 0.6667, 0.8333, 0.4324], ["C", 0.5, 1.0, 0.4324], ["C", 0.6667, 0.3333, 0.4324], ["C", 0.8333, 0.6667, 0.4324], ["C", 0.8333, 0.1667, 0.4324], ["Si", 1.0, 0.5, 0.3898], ["Si", 0.1667, 0.8333, 0.3898], ["Si", 0.0, 0.0, 0.3898], ["Si", 0.1667, 0.3333, 0.3898], ["Si", 0.3333, 0.6667, 0.3898], ["Si", 0.3333, 0.1667, 0.3898], ["Si", 0.5, 0.5, 0.3898], ["Si", 0.6667, 0.8333, 0.3898], ["Si", 0.5, 1.0, 0.3898], ["Si", 0.6667, 0.3333, 0.3898], ["Si", 0.8333, 0.6667, 0.3898], ["Si", 0.8333, 0.1667, 0.3898], ["C", 0.1667, 0.6667, 0.3756], ["C", 0.3333, 0.0, 0.3756], ["C", 0.1667, 0.1667, 0.3756], ["C", 0.3333, 0.5, 0.3756], ["C", 0.5, 0.8333, 0.3756], ["C", 0.5, 0.3333, 0.3756], ["C", 0.6667, 0.6667, 0.3756], ["C", 0.8333, 0.0, 0.3756], ["C", 0.6667, 0.1667, 0.3756], ["C", 0.8333, 0.5, 0.3756], ["C", 0.0, 0.8333, 0.3756], ["C", 0.0, 0.3333, 0.3756], ["H", 0.1667, 0.6667, 0.3516], ["H", 0.3333, 0.0, 0.3516], ["H", 0.1667, 0.1667, 0.3516], ["H", 0.3333, 0.5, 0.3516], ["H", 0.5, 0.8333, 0.3516], ["H", 0.5, 0.3333, 0.3516], ["H", 0.6667, 0.6667, 0.3516], ["H", 0.8333, 0.0, 0.3516], ["H", 0.6667, 0.1667, 0.3516], ["H", 0.8333, 0.5, 0.3516], ["H", 0.0, 0.8333, 0.3516], ["H", 0.0, 0.3333, 0.3516], ["Si", 0.0034, 0.5038, 0.9999], ["Si", 0.1676, 0.8371, 0.0006], ["Si", 0.0035, 0.0079, 0.9991], ["Si", 0.17, 0.337, 0.0004], ["Si", 0.332, 0.6738, 0.9997], ["Si", 0.3353, 0.1721, 0.9985], ["Si", 0.5002, 0.5056, 0.9978], ["Si", 0.6644, 0.8346, 0.9982], ["Si", 0.5024, 0.0057, 0.0008], ["Si", 0.6654, 0.3373, 0.0012], ["Si", 0.8338, 0.6746, 0.999], ["Si", 0.8352, 0.1746, 0.0003], ["C", 0.1657, 0.6702, 0.0147], ["C", 0.3349, 0.0046, 0.0138], ["C", 0.1699, 0.1715, 0.0144], ["C", 0.3348, 0.5063, 0.0133], ["C", 0.5009, 0.838, 0.0137], ["C", 0.4999, 0.3392, 0.0138], ["C", 0.6656, 0.6703, 0.0135], ["C", 0.8319, 0.0031, 0.0125], ["C", 0.6677, 0.1712, 0.0148], ["C", 0.8354, 0.5049, 0.0129], ["C", 0.0013, 0.8386, 0.0136], ["C", 0.0027, 0.3373, 0.0143], ["Si", 0.1664, 0.667, 0.0568], ["Si", 0.3336, 0.001, 0.0565], ["Si", 0.1675, 0.1675, 0.0565], ["Si", 0.3341, 0.5011, 0.0561], ["Si", 0.5003, 0.8339, 0.0564], ["Si", 0.4995, 0.3346, 0.0563], ["Si", 0.6661, 0.6671, 0.0561], ["Si", 0.8328, 0.0002, 0.0559], ["Si", 0.6667, 0.1672, 0.057], ["Si", 0.8339, 0.5012, 0.0562], ["Si", 0.0002, 0.8344, 0.0563], ["Si", 0.0007, 0.3339, 0.0567], ["C", 0.1667, 0.5, 0.0707], ["C", 0.3333, 0.8333, 0.0707], ["C", 0.1667, 1.0, 0.0707], ["C", 0.3333, 0.3333, 0.0707], ["C", 0.5, 0.6667, 0.0707], ["C", 0.5, 0.1667, 0.0707], ["C", 0.6667, 0.5, 0.0707], ["C", 0.8333, 0.8333, 0.0707], ["C", 0.6667, 1.0, 0.0707], ["C", 0.8333, 0.3333, 0.0707], ["C", 0.0, 0.6667, 0.0707], ["C", 0.0, 0.1667, 0.0707], ["Si", 0.1667, 0.5, 0.1133], ["Si", 0.3333, 0.8333, 0.1133], ["Si", 0.1667, 1.0, 0.1133], ["Si", 0.3333, 0.3333, 0.1133], ["Si", 0.5, 0.6667, 0.1133], ["Si", 0.5, 0.1667, 0.1133], ["Si", 0.6667, 0.5, 0.1133], ["Si", 0.8333, 0.8333, 0.1133], ["Si", 0.6667, 1.0, 0.1133], ["Si", 0.8333, 0.3333, 0.1133], ["Si", 0.0, 0.6667, 0.1133], ["Si", 0.0, 0.1667, 0.1133], ["C", 0.1667, 0.6667, 0.1274], ["C", 0.3333, 0.0, 0.1274], ["C", 0.1667, 0.1667, 0.1274], ["C", 0.3333, 0.5, 0.1274], ["C", 0.5, 0.8333, 0.1274], ["C", 0.5, 0.3333, 0.1274], ["C", 0.6667, 0.6667, 0.1274], ["C", 0.8333, 0.0, 0.1274], ["C", 0.6667, 0.1667, 0.1274], ["C", 0.8333, 0.5, 0.1274], ["C", 0.0, 0.8333, 0.1274], ["C", 0.0, 0.3333, 0.1274], ["Si", 0.1667, 0.6667, 0.1699], ["Si", 0.3333, 0.0, 0.1699], ["Si", 0.1667, 0.1667, 0.1699], ["Si", 0.3333, 0.5, 0.1699], ["Si", 0.5, 0.8333, 0.1699], ["Si", 0.5, 0.3333, 0.1699], ["Si", 0.6667, 0.6667, 0.1699], ["Si", 0.8333, 0.0, 0.1699], ["Si", 0.6667, 0.1667, 0.1699], ["Si", 0.8333, 0.5, 0.1699], ["Si", 0.0, 0.8333, 0.1699], ["Si", 0.0, 0.3333, 0.1699], ["C", 1.0, 0.5, 0.1839], ["C", 0.1667, 0.8333, 0.1839], ["C", 0.0, 0.0, 0.1839], ["C", 0.1667, 0.3333, 0.1839], ["C", 0.3333, 0.6667, 0.1839], ["C", 0.3333, 0.1667, 0.1839], ["C", 0.5, 0.5, 0.1839], ["C", 0.6667, 0.8333, 0.1839], ["C", 0.5, 1.0, 0.1839], ["C", 0.6667, 0.3333, 0.1839], ["C", 0.8333, 0.6667, 0.1839], ["C", 0.8333, 0.1667, 0.1839], ["Si", 1.0, 0.5, 0.2265], ["Si", 0.1667, 0.8333, 0.2265], ["Si", 0.0, 0.0, 0.2265], ["Si", 0.1667, 0.3333, 0.2265], ["Si", 0.3333, 0.6667, 0.2265], ["Si", 0.3333, 0.1667, 0.2265], ["Si", 0.5, 0.5, 0.2265], ["Si", 0.6667, 0.8333, 0.2265], ["Si", 0.5, 1.0, 0.2265], ["Si", 0.6667, 0.3333, 0.2265], ["Si", 0.8333, 0.6667, 0.2265], ["Si", 0.8333, 0.1667, 0.2265], ["C", 0.1667, 0.6667, 0.2407], ["C", 0.3333, 0.0, 0.2407], ["C", 0.1667, 0.1667, 0.2407], ["C", 0.3333, 0.5, 0.2407], ["C", 0.5, 0.8333, 0.2407], ["C", 0.5, 0.3333, 0.2407], ["C", 0.6667, 0.6667, 0.2407], ["C", 0.8333, 0.0, 0.2407], ["C", 0.6667, 0.1667, 0.2407], ["C", 0.8333, 0.5, 0.2407], ["C", 0.0, 0.8333, 0.2407], ["C", 0.0, 0.3333, 0.2407], ["H", 0.1667, 0.6667, 0.2648], ["H", 0.3333, 0.0, 0.2648], ["H", 0.1667, 0.1667, 0.2648], ["H", 0.3333, 0.5, 0.2648], ["H", 0.5, 0.8333, 0.2648], ["H", 0.5, 0.3333, 0.2648], ["H", 0.6667, 0.6667, 0.2648], ["H", 0.8333, 0.0, 0.2648], ["H", 0.6667, 0.1667, 0.2648], ["H", 0.8333, 0.5, 0.2648], ["H", 0.0, 0.8333, 0.2648], ["H", 0.0, 0.3333, 0.2648], ["O", 0.778, 0.9884, 0.8622], ["O", 0.1722, 0.3388, 0.9628], ["O", 0.9036, 0.0499, 0.8109], ["O", 0.1544, 0.9991, 0.9186], ["N", 0.6814, 0.5279, 0.7045], ["O", 0.0488, 0.2385, 0.7033], ["O", 0.8608, 0.5165, 0.8617], ["Al", 0.6821, 0.6869, 0.6766], ["Al", 0.6096, 0.9341, 0.8395], ["O", 0.0781, 0.1799, 0.8574], ["Al", 0.1544, 0.6698, 0.9398], ["O", 0.4975, 0.3919, 0.8577], ["Al", 0.8345, 0.4997, 0.9043], ["O", 0.5324, 0.3811, 0.7601], ["O", 0.031, 0.769, 0.7111], ["O", 0.8236, 0.1514, 0.6542], ["Al", 0.4133, 0.4571, 0.8355], ["O", 0.2506, 0.2589, 0.7541], ["O", 0.2452, 0.6054, 0.8023], ["Ga", 0.4181, 0.2407, 0.8828], ["Al", 0.2282, 0.7361, 0.8203], ["Al", 0.3923, 0.42, 0.7743], ["Al", 0.3712, 0.5566, 0.6827], ["Al", 0.1794, 0.0786, 0.7682], ["O", 0.6746, 0.8448, 0.6527], ["Ga", 0.5471, 0.7711, 0.7368], ["O", 0.1918, 0.0609, 0.8083], ["Ga", 0.7031, 0.684, 0.7915], ["O", 0.7858, 0.7207, 0.831], ["O", 0.1066, 0.3988, 0.7628], ["O", 0.6776, 0.3252, 0.6512], ["O", 0.3105, 0.8916, 0.7008], ["O", 0.8321, 0.8264, 0.7008], ["O", 0.1563, 0.8114, 0.6538], ["Al", 0.3796, 0.6641, 0.8739], ["Ga", 0.3375, 0.5264, 0.9412], ["Al", 0.519, 0.3433, 0.9396], ["Ga", 0.8376, 0.6845, 0.7248], ["Al", 0.1573, 0.1594, 0.9387], ["O", 0.5192, 0.9892, 0.8651], ["O", 0.674, 0.0433, 0.9164], ["O", 0.8273, 0.6892, 0.963], ["Ga", 0.9617, 0.3151, 0.6785], ["N", 0.3049, 0.0607, 0.8614], ["O", 0.0135, 0.8489, 0.865], ["Al", 0.0589, 0.2272, 0.7437], ["Al", 0.9551, 0.5975, 0.7802], ["O", 0.5221, 0.2117, 0.8107], ["Al", 0.4846, 0.969, 0.7782], ["N", 0.5008, 0.5063, 0.9577], ["N", 0.0113, 0.1944, 0.9162], ["O", 0.5102, 0.5469, 0.6535], ["O", 0.275, 0.3634, 0.8081], ["Al", 0.3576, 0.0759, 0.8212], ["Ga", 0.6943, 0.3688, 0.6896], ["Al", 0.9134, 0.1575, 0.8405], ["O", 0.6007, 0.1455, 0.7583], ["O", 0.8343, 0.2057, 0.9637], ["N", 0.3259, 0.6835, 0.9609], ["O", 0.0032, 0.6632, 0.9149], ["Ga", 0.9886, 0.8322, 0.909], ["N", 0.3384, 0.1733, 0.9597], ["O", 0.2719, 0.7429, 0.86], ["O", 0.0074, 0.4822, 0.6559], ["Al", 0.9926, 0.341, 0.9372], ["O", 0.8126, 0.3022, 0.7061], ["Al", 0.0114, 0.8947, 0.6845], ["O", 0.5374, 0.6906, 0.6998], ["O", 0.0064, 0.0366, 0.7563], ["O", 0.3293, 0.6654, 0.6536], ["Al", 0.9248, 0.6892, 0.8439], ["O", 0.2629, 0.9834, 0.7567], ["Al", 0.1935, 0.8343, 0.7338], ["O", 0.2399, 0.6002, 0.7051], ["Ga", 0.7303, 0.7884, 0.8656], ["Al", 0.2331, 0.7287, 0.678], ["Al", 0.338, 0.9192, 0.8775], ["O", 0.6194, 0.9704, 0.8019], ["O", 0.3397, 0.3825, 0.6975], ["O", 0.162, 0.4901, 0.9168], ["O", 0.6504, 0.3216, 0.9642], ["O", 0.772, 0.2197, 0.855], ["O", 0.6795, 0.5076, 0.9171], ["Al", 0.6841, 0.6625, 0.9386], ["Al", 0.6612, 0.988, 0.6713], ["O", 0.3289, 0.163, 0.6541], ["Ga", 0.8395, 0.0201, 0.9092], ["O", 0.409, 0.569, 0.7521], ["O", 0.3046, 0.2962, 0.9098], ["O", 0.108, 0.664, 0.7559], ["O", 0.0212, 0.5061, 0.9626], ["Al", 0.8423, 0.0057, 0.7747], ["O", 0.296, 0.4832, 0.8624], ["O", 0.5433, 0.7459, 0.8511], ["O", 0.8326, 0.3389, 0.9165], ["O", 0.9945, 0.3491, 0.8261], ["O", 0.5145, 0.0159, 0.9626], ["O", 0.5286, 0.5422, 0.8035], ["O", 0.1793, 0.8344, 0.9633], ["O", 0.3228, 0.8679, 0.9162], ["O", 0.0164, 0.0084, 0.6537], ["Al", 0.3486, 0.0698, 0.6872], ["O", 0.5152, 0.9987, 0.6539], ["O", 0.6532, 0.9879, 0.7102], ["O", 0.8422, 0.6647, 0.7674], ["O", 0.015, 0.029, 0.9634], ["O", 0.8271, 0.6899, 0.6529], ["O", 0.4137, 0.8194, 0.7526], ["O", 0.8615, 0.1551, 0.7538], ["Al", 0.6183, 0.2976, 0.7794], ["Ga", 0.1646, 0.3258, 0.8882], ["Al", 0.187, 0.2172, 0.6809], ["Al", 0.7262, 0.1489, 0.7311], ["Al", 0.146, 0.4176, 0.8021], ["Ga", 0.4938, 0.8416, 0.9391], ["O", 0.5007, 0.2221, 0.704], ["N", 0.532, 0.1974, 0.9107], ["Al", 0.6458, 0.1455, 0.8856], ["Ga", 0.244, 0.5933, 0.7495], ["O", 0.8067, 0.4238, 0.7959], ["O", 0.459, 0.6925, 0.91], ["Ga", 0.1237, 0.0401, 0.8481], ["O", 0.7035, 0.8205, 0.765], ["O", 0.1642, 0.3288, 0.6527], ["O", 0.1769, 0.0575, 0.6988], ["O", 0.0378, 0.683, 0.8156], ["Al", 0.6755, 0.1906, 0.9418], ["Al", 0.3019, 0.0003, 0.9399], ["N", 0.7967, 0.8149, 0.9073], ["Al", 0.8481, 0.382, 0.834], ["O", 0.3489, 0.9131, 0.8084], ["O", 0.647, 0.82, 0.9606], ["Ga", 0.4894, 0.384, 0.7187]]}, "structure_after_r2scan": {"lattice_angstrom": [[9.228, 5.328, 0.0], [-9.228, 5.328, 0.0], [0.0, 0.0, 44.463]], "sites_fractional": [["Si", 0.0014, 0.4971, 0.6188], ["Si", 0.1614, 0.8267, 0.6164], ["Si", 0.0022, 0.9992, 0.6168], ["Si", 0.165, 0.3292, 0.6161], ["Si", 0.3328, 0.6638, 0.6163], ["Si", 0.3326, 0.1632, 0.6172], ["Si", 0.5009, 0.5037, 0.617], ["Si", 0.6673, 0.8316, 0.6157], ["Si", 0.4999, 0.9987, 0.6167], ["Si", 0.6693, 0.3329, 0.616], ["Si", 0.8341, 0.6699, 0.6167], ["Si", 0.8306, 0.163, 0.616], ["C", 0.166, 0.6631, 0.6028], ["C", 0.3317, 0.996, 0.6033], ["C", 0.1677, 0.1655, 0.6022], ["C", 0.3317, 0.4973, 0.6026], ["C", 0.4995, 0.8312, 0.6026], ["C", 0.4999, 0.3336, 0.6038], ["C", 0.6669, 0.666, 0.6018], ["C", 0.8344, 0.9988, 0.6025], ["C", 0.6658, 0.1642, 0.6017], ["C", 0.8373, 0.5023, 0.6035], ["C", 0.0004, 0.8334, 0.602], ["C", 0.9981, 0.331, 0.6032], ["Si", 0.166, 0.6655, 0.56], ["Si", 0.333, 0.9993, 0.5602], ["Si", 0.1668, 0.1663, 0.5599], ["Si", 0.3331, 0.4994, 0.5599], ["Si", 0.4997, 0.8328, 0.5599], ["Si", 0.4997, 0.3335, 0.5604], ["Si", 0.6667, 0.6665, 0.5597], ["Si", 0.8337, 0.9998, 0.5598], ["Si", 0.6664, 0.1659, 0.5596], ["Si", 0.8348, 0.501, 0.5604], ["Si", 0.0001, 0.8335, 0.5598], ["Si", 0.9992, 0.333, 0.5601], ["C", 0.1667, 0.5, 0.5457], ["C", 0.3333, 0.8333, 0.5457], ["C", 0.1667, 1.0, 0.5457], ["C", 0.3333, 0.3333, 0.5457], ["C", 0.5, 0.6667, 0.5457], ["C", 0.5, 0.1667, 0.5457], ["C", 0.6667, 0.5, 0.5457], ["C", 0.8333, 0.8333, 0.5457], ["C", 0.6667, 1.0, 0.5457], ["C", 0.8333, 0.3333, 0.5457], ["C", 0.0, 0.6667, 0.5457], ["C", 0.0, 0.1667, 0.5457], ["Si", 0.1667, 0.5, 0.5031], ["Si", 0.3333, 0.8333, 0.5031], ["Si", 0.1667, 1.0, 0.5031], ["Si", 0.3333, 0.3333, 0.5031], ["Si", 0.5, 0.6667, 0.5031], ["Si", 0.5, 0.1667, 0.5031], ["Si", 0.6667, 0.5, 0.5031], ["Si", 0.8333, 0.8333, 0.5031], ["Si", 0.6667, 1.0, 0.5031], ["Si", 0.8333, 0.3333, 0.5031], ["Si", 0.0, 0.6667, 0.5031], ["Si", 0.0, 0.1667, 0.5031], ["C", 0.1667, 0.6667, 0.4889], ["C", 0.3333, 0.0, 0.4889], ["C", 0.1667, 0.1667, 0.4889], ["C", 0.3333, 0.5, 0.4889], ["C", 0.5, 0.8333, 0.4889], ["C", 0.5, 0.3333, 0.4889], ["C", 0.6667, 0.6667, 0.4889], ["C", 0.8333, 0.0, 0.4889], ["C", 0.6667, 0.1667, 0.4889], ["C", 0.8333, 0.5, 0.4889], ["C", 0.0, 0.8333, 0.4889], ["C", 0.0, 0.3333, 0.4889], ["Si", 0.1667, 0.6667, 0.4464], ["Si", 0.3333, 0.0, 0.4464], ["Si", 0.1667, 0.1667, 0.4464], ["Si", 0.3333, 0.5, 0.4464], ["Si", 0.5, 0.8333, 0.4464], ["Si", 0.5, 0.3333, 0.4464], ["Si", 0.6667, 0.6667, 0.4464], ["Si", 0.8333, 0.0, 0.4464], ["Si", 0.6667, 0.1667, 0.4464], ["Si", 0.8333, 0.5, 0.4464], ["Si", 0.0, 0.8333, 0.4464], ["Si", 0.0, 0.3333, 0.4464], ["C", 1.0, 0.5, 0.4324], ["C", 0.1667, 0.8333, 0.4324], ["C", 0.0, 0.0, 0.4324], ["C", 0.1667, 0.3333, 0.4324], ["C", 0.3333, 0.6667, 0.4324], ["C", 0.3333, 0.1667, 0.4324], ["C", 0.5, 0.5, 0.4324], ["C", 0.6667, 0.8333, 0.4324], ["C", 0.5, 1.0, 0.4324], ["C", 0.6667, 0.3333, 0.4324], ["C", 0.8333, 0.6667, 0.4324], ["C", 0.8333, 0.1667, 0.4324], ["Si", 1.0, 0.5, 0.3898], ["Si", 0.1667, 0.8333, 0.3898], ["Si", 0.0, 0.0, 0.3898], ["Si", 0.1667, 0.3333, 0.3898], ["Si", 0.3333, 0.6667, 0.3898], ["Si", 0.3333, 0.1667, 0.3898], ["Si", 0.5, 0.5, 0.3898], ["Si", 0.6667, 0.8333, 0.3898], ["Si", 0.5, 1.0, 0.3898], ["Si", 0.6667, 0.3333, 0.3898], ["Si", 0.8333, 0.6667, 0.3898], ["Si", 0.8333, 0.1667, 0.3898], ["C", 0.1667, 0.6667, 0.3756], ["C", 0.3333, 0.0, 0.3756], ["C", 0.1667, 0.1667, 0.3756], ["C", 0.3333, 0.5, 0.3756], ["C", 0.5, 0.8333, 0.3756], ["C", 0.5, 0.3333, 0.3756], ["C", 0.6667, 0.6667, 0.3756], ["C", 0.8333, 0.0, 0.3756], ["C", 0.6667, 0.1667, 0.3756], ["C", 0.8333, 0.5, 0.3756], ["C", 0.0, 0.8333, 0.3756], ["C", 0.0, 0.3333, 0.3756], ["H", 0.1667, 0.6667, 0.3516], ["H", 0.3333, 0.0, 0.3516], ["H", 0.1667, 0.1667, 0.3516], ["H", 0.3333, 0.5, 0.3516], ["H", 0.5, 0.8333, 0.3516], ["H", 0.5, 0.3333, 0.3516], ["H", 0.6667, 0.6667, 0.3516], ["H", 0.8333, 0.0, 0.3516], ["H", 0.6667, 0.1667, 0.3516], ["H", 0.8333, 0.5, 0.3516], ["H", 0.0, 0.8333, 0.3516], ["H", 0.0, 0.3333, 0.3516], ["Si", 0.0026, 0.5002, 0.9996], ["Si", 0.1666, 0.834, 0.0009], ["Si", 0.0015, 0.0034, 0.9993], ["Si", 0.167, 0.3324, 0.0006], ["Si", 0.3305, 0.6692, 0.9995], ["Si", 0.3332, 0.1676, 0.9987], ["Si", 0.4994, 0.5011, 0.9978], ["Si", 0.664, 0.8314, 0.9985], ["Si", 0.5, 0.0013, 0.0008], ["Si", 0.664, 0.3329, 0.001], ["Si", 0.8329, 0.6706, 0.9991], ["Si", 0.8339, 0.1704, 0.0008], ["C", 0.1648, 0.667, 0.0146], ["C", 0.3336, 0.0013, 0.014], ["C", 0.1681, 0.168, 0.0144], ["C", 0.3335, 0.5021, 0.0131], ["C", 0.4997, 0.8344, 0.0135], ["C", 0.499, 0.3355, 0.0137], ["C", 0.6649, 0.6669, 0.0135], ["C", 0.8311, 0.9999, 0.0127], ["C", 0.666, 0.1673, 0.0147], ["C", 0.8342, 0.5012, 0.0125], ["C", 0.0002, 0.835, 0.0136], ["C", 0.0012, 0.3342, 0.0144], ["Si", 0.1661, 0.6664, 0.0568], ["Si", 0.3333, 0.0004, 0.0566], ["Si", 0.1672, 0.1669, 0.0565], ["Si", 0.3338, 0.5004, 0.0561], ["Si", 0.5, 0.8333, 0.0564], ["Si", 0.4994, 0.334, 0.0563], ["Si", 0.6659, 0.6664, 0.0561], ["Si", 0.8326, 0.9995, 0.056], ["Si", 0.6662, 0.1664, 0.057], ["Si", 0.8337, 0.5005, 0.056], ["Si", 0.9999, 0.8336, 0.0563], ["Si", 0.0004, 0.3335, 0.0568], ["C", 0.1667, 0.5, 0.0707], ["C", 0.3333, 0.8333, 0.0707], ["C", 0.1667, 1.0, 0.0707], ["C", 0.3333, 0.3333, 0.0707], ["C", 0.5, 0.6667, 0.0707], ["C", 0.5, 0.1667, 0.0707], ["C", 0.6667, 0.5, 0.0707], ["C", 0.8333, 0.8333, 0.0707], ["C", 0.6667, 1.0, 0.0707], ["C", 0.8333, 0.3333, 0.0707], ["C", 0.0, 0.6667, 0.0707], ["C", 0.0, 0.1667, 0.0707], ["Si", 0.1667, 0.5, 0.1133], ["Si", 0.3333, 0.8333, 0.1133], ["Si", 0.1667, 1.0, 0.1133], ["Si", 0.3333, 0.3333, 0.1133], ["Si", 0.5, 0.6667, 0.1133], ["Si", 0.5, 0.1667, 0.1133], ["Si", 0.6667, 0.5, 0.1133], ["Si", 0.8333, 0.8333, 0.1133], ["Si", 0.6667, 1.0, 0.1133], ["Si", 0.8333, 0.3333, 0.1133], ["Si", 0.0, 0.6667, 0.1133], ["Si", 0.0, 0.1667, 0.1133], ["C", 0.1667, 0.6667, 0.1274], ["C", 0.3333, 0.0, 0.1274], ["C", 0.1667, 0.1667, 0.1274], ["C", 0.3333, 0.5, 0.1274], ["C", 0.5, 0.8333, 0.1274], ["C", 0.5, 0.3333, 0.1274], ["C", 0.6667, 0.6667, 0.1274], ["C", 0.8333, 0.0, 0.1274], ["C", 0.6667, 0.1667, 0.1274], ["C", 0.8333, 0.5, 0.1274], ["C", 0.0, 0.8333, 0.1274], ["C", 0.0, 0.3333, 0.1274], ["Si", 0.1667, 0.6667, 0.1699], ["Si", 0.3333, 0.0, 0.1699], ["Si", 0.1667, 0.1667, 0.1699], ["Si", 0.3333, 0.5, 0.1699], ["Si", 0.5, 0.8333, 0.1699], ["Si", 0.5, 0.3333, 0.1699], ["Si", 0.6667, 0.6667, 0.1699], ["Si", 0.8333, 0.0, 0.1699], ["Si", 0.6667, 0.1667, 0.1699], ["Si", 0.8333, 0.5, 0.1699], ["Si", 0.0, 0.8333, 0.1699], ["Si", 0.0, 0.3333, 0.1699], ["C", 1.0, 0.5, 0.1839], ["C", 0.1667, 0.8333, 0.1839], ["C", 0.0, 0.0, 0.1839], ["C", 0.1667, 0.3333, 0.1839], ["C", 0.3333, 0.6667, 0.1839], ["C", 0.3333, 0.1667, 0.1839], ["C", 0.5, 0.5, 0.1839], ["C", 0.6667, 0.8333, 0.1839], ["C", 0.5, 1.0, 0.1839], ["C", 0.6667, 0.3333, 0.1839], ["C", 0.8333, 0.6667, 0.1839], ["C", 0.8333, 0.1667, 0.1839], ["Si", 1.0, 0.5, 0.2265], ["Si", 0.1667, 0.8333, 0.2265], ["Si", 0.0, 0.0, 0.2265], ["Si", 0.1667, 0.3333, 0.2265], ["Si", 0.3333, 0.6667, 0.2265], ["Si", 0.3333, 0.1667, 0.2265], ["Si", 0.5, 0.5, 0.2265], ["Si", 0.6667, 0.8333, 0.2265], ["Si", 0.5, 1.0, 0.2265], ["Si", 0.6667, 0.3333, 0.2265], ["Si", 0.8333, 0.6667, 0.2265], ["Si", 0.8333, 0.1667, 0.2265], ["C", 0.1667, 0.6667, 0.2407], ["C", 0.3333, 0.0, 0.2407], ["C", 0.1667, 0.1667, 0.2407], ["C", 0.3333, 0.5, 0.2407], ["C", 0.5, 0.8333, 0.2407], ["C", 0.5, 0.3333, 0.2407], ["C", 0.6667, 0.6667, 0.2407], ["C", 0.8333, 0.0, 0.2407], ["C", 0.6667, 0.1667, 0.2407], ["C", 0.8333, 0.5, 0.2407], ["C", 0.0, 0.8333, 0.2407], ["C", 0.0, 0.3333, 0.2407], ["H", 0.1667, 0.6667, 0.2648], ["H", 0.3333, 0.0, 0.2648], ["H", 0.1667, 0.1667, 0.2648], ["H", 0.3333, 0.5, 0.2648], ["H", 0.5, 0.8333, 0.2648], ["H", 0.5, 0.3333, 0.2648], ["H", 0.6667, 0.6667, 0.2648], ["H", 0.8333, 0.0, 0.2648], ["H", 0.6667, 0.1667, 0.2648], ["H", 0.8333, 0.5, 0.2648], ["H", 0.0, 0.8333, 0.2648], ["H", 0.0, 0.3333, 0.2648], ["O", 0.7758, 0.9736, 0.8635], ["O", 0.165, 0.3307, 0.9629], ["O", 0.9, 0.0252, 0.8123], ["O", 0.1549, 0.9879, 0.9188], ["N", 0.6704, 0.5059, 0.704], ["O", 0.0397, 0.2119, 0.7033], ["O", 0.8576, 0.4982, 0.862], ["Al", 0.6743, 0.6759, 0.6772], ["Al", 0.6082, 0.92, 0.8402], ["O", 0.0775, 0.1628, 0.8581], ["Al", 0.1567, 0.6726, 0.9406], ["O", 0.4883, 0.3614, 0.8569], ["Al", 0.8333, 0.4858, 0.9047], ["O", 0.5224, 0.3555, 0.7592], ["O", 0.0183, 0.7317, 0.7086], ["O", 0.8218, 0.1504, 0.6541], ["Al", 0.4053, 0.4294, 0.8351], ["O", 0.2383, 0.2288, 0.7541], ["O", 0.2306, 0.577, 0.8019], ["Ga", 0.4059, 0.2144, 0.8828], ["Al", 0.2235, 0.7127, 0.8198], ["Al", 0.3806, 0.3899, 0.774], ["Al", 0.361, 0.5342, 0.6822], ["Al", 0.1664, 0.0482, 0.768], ["O", 0.6691, 0.8386, 0.6531], ["Ga", 0.5323, 0.7337, 0.7391], ["O", 0.1839, 0.0337, 0.808], ["Ga", 0.6959, 0.6559, 0.7919], ["O", 0.7788, 0.6972, 0.8314], ["O", 0.0928, 0.3666, 0.7629], ["O", 0.6855, 0.3285, 0.6512], ["O", 0.2935, 0.8558, 0.6992], ["O", 0.8279, 0.8056, 0.7013], ["O", 0.139, 0.8007, 0.6533], ["Al", 0.3804, 0.646, 0.8736], ["Ga", 0.335, 0.5178, 0.941], ["Al", 0.5116, 0.332, 0.9397], ["Ga", 0.8295, 0.6589, 0.724], ["Al", 0.1552, 0.1453, 0.9391], ["O", 0.5118, 0.9679, 0.8659], ["O", 0.6689, 0.028, 0.9174], ["O", 0.8256, 0.6803, 0.9629], ["Ga", 0.969, 0.3084, 0.6792], ["N", 0.2955, 0.0349, 0.861], ["O", 0.0045, 0.8294, 0.8653], ["Al", 0.046, 0.1946, 0.7436], ["Al", 0.9493, 0.5755, 0.7804], ["O", 0.5123, 0.1858, 0.8097], ["Al", 0.4861, 0.9489, 0.7782], ["N", 0.4988, 0.4985, 0.9574], ["N", 0.0085, 0.1793, 0.9165], ["O", 0.5072, 0.5388, 0.6534], ["O", 0.2652, 0.3377, 0.8079], ["Al", 0.3498, 0.0497, 0.8208], ["Ga", 0.6866, 0.3462, 0.6903], ["Al", 0.9113, 0.1365, 0.8414], ["O", 0.5974, 0.1259, 0.7583], ["O", 0.8332, 0.1977, 0.964], ["N", 0.3249, 0.6758, 0.9604], ["O", 0.0017, 0.6513, 0.9152], ["Ga", 0.9882, 0.8209, 0.9098], ["N", 0.3352, 0.1664, 0.9598], ["O", 0.2685, 0.7206, 0.8595], ["O", 0.0201, 0.4926, 0.6572], ["Al", 0.9955, 0.3295, 0.938], ["O", 0.8151, 0.292, 0.7069], ["Al", 0.0009, 0.8602, 0.6806], ["O", 0.5265, 0.6687, 0.7007], ["O", 0.9924, 0.007, 0.7576], ["O", 0.3208, 0.6526, 0.6539], ["Al", 0.9208, 0.6697, 0.844], ["O", 0.2444, 0.9501, 0.7559], ["Al", 0.1794, 0.8059, 0.732], ["O", 0.219, 0.5636, 0.7044], ["Ga", 0.7307, 0.774, 0.8659], ["Al", 0.1953, 0.6858, 0.6767], ["Al", 0.3285, 0.8941, 0.8773], ["O", 0.6233, 0.9557, 0.8023], ["O", 0.33, 0.3576, 0.6962], ["O", 0.1635, 0.4691, 0.9155], ["O", 0.6461, 0.3124, 0.9639], ["O", 0.7601, 0.199, 0.8559], ["O", 0.677, 0.4935, 0.9169], ["Al", 0.6825, 0.6491, 0.9384], ["Al", 0.657, 0.9846, 0.6706], ["O", 0.3192, 0.149, 0.654], ["Ga", 0.8357, 0.0052, 0.9104], ["O", 0.3918, 0.5376, 0.7523], ["O", 0.3036, 0.2804, 0.91], ["O", 0.0968, 0.6354, 0.7549], ["O", 0.0246, 0.501, 0.9622], ["Al", 0.8289, 0.9799, 0.7766], ["O", 0.2983, 0.4655, 0.862], ["O", 0.5445, 0.7326, 0.8512], ["O", 0.829, 0.325, 0.9171], ["O", 0.9845, 0.3238, 0.8267], ["O", 0.5072, 0.0083, 0.9624], ["O", 0.5198, 0.5142, 0.8032], ["O", 0.1818, 0.8321, 0.9636], ["O", 0.3136, 0.8497, 0.9163], ["O", 0.0161, 0.0039, 0.6538], ["Al", 0.3393, 0.0399, 0.6859], ["O", 0.5104, 0.9987, 0.6538], ["O", 0.6509, 0.9811, 0.7087], ["O", 0.8345, 0.639, 0.767], ["O", 0.0121, 0.0191, 0.9635], ["O", 0.8327, 0.6957, 0.6531], ["O", 0.4139, 0.7992, 0.7534], ["O", 0.8517, 0.1279, 0.7544], ["Al", 0.611, 0.2759, 0.7791], ["Ga", 0.1635, 0.3115, 0.8889], ["Al", 0.1732, 0.1848, 0.6791], ["Al", 0.7249, 0.1327, 0.731], ["Al", 0.1348, 0.3901, 0.8021], ["Ga", 0.4947, 0.8308, 0.9393], ["O", 0.492, 0.1963, 0.7027], ["N", 0.5188, 0.1744, 0.9118], ["Al", 0.6352, 0.1247, 0.8864], ["Ga", 0.2237, 0.5563, 0.7481], ["O", 0.8007, 0.4021, 0.7964], ["O", 0.4588, 0.6803, 0.9099], ["Ga", 0.1156, 0.0192, 0.8474], ["O", 0.6926, 0.7926, 0.7662], ["O", 0.1565, 0.3188, 0.6534], ["O", 0.1668, 0.0247, 0.6974], ["O", 0.0337, 0.6651, 0.8155], ["Al", 0.6758, 0.1824, 0.9424], ["Al", 0.3135, 0.9982, 0.9396], ["N", 0.7948, 0.801, 0.9076], ["Al", 0.8389, 0.3592, 0.8346], ["O", 0.3471, 0.8896, 0.8081], ["O", 0.6465, 0.8148, 0.9608], ["Ga", 0.4778, 0.3579, 0.7175]]}, "definitions": "The barrier for holes is the channel's valence edge less the insulator's, and that for electrons is the insulator's conduction edge less the channel's. By our own rule, the glass's valence edge passes over one filled level for every 20 anions, which in oxides usually puts it 0.2 to 0.7 eV under the highest, and with nitrogen can put it further. Its conduction edge passes over up to as many empty levels that are spread over fewer than ten atoms.", "run_times": ["r²SCAN and HSE06 on the channel's crystal (8 atoms): 8 s on 16 vCPUs (Intel Xeon).", "melt, quench and vibrations of the glass with PET-MAD, 6 runs (124 atoms): 2,344 to 2,467 s each on 4 vCPUs (AMD EPYC).", "r²SCAN relaxation of the glass in the DFT code, 6 runs (124 atoms): 138 to 359 s each on 16 vCPUs (AMD EPYC).", "levels of the glass in the DFT code, once with HSE06 and twice with dielectric-dependent PBE0, 6 runs (124 atoms): 211 to 644 s each on 16 vCPUs (AMD EPYC, Intel Xeon).", "melt and quench of the insulator on the channel with PET-MAD, 10 runs (301 atoms): 764 to 3,378 s each on 16 vCPUs (AMD EPYC, Intel Xeon).", "r²SCAN relaxation of the stack in the DFT code, 10 runs (397 atoms): 157 to 573 s each on 16 vCPUs (AMD EPYC, Intel Xeon)."]}